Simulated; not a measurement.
{"formula": "BaPdF4", "space_group": "I4/mcm", "property": "Seebeck coefficient against doping and temperature", "of": {"carriers": "electrons"}, "method": {"name": "Boltzmann equation at a constant relaxation time, on r²SCAN's bands with spin–orbit coupling", "program": "The DFT code and BoltzTraP2 26.3.1", "known_error": "In our only tests with gaps over 1 eV in r²SCAN, on three oxides and TiCoSb, whose gaps reach 2.2 eV, it fell short of all 14 measured coefficients, typically by a third."}, "notes": ["BoltzTraP2 interpolated the bands from 75 k-points that symmetry leaves distinct, and misses further points near the edges by about 1 meV.", "Each mass is that of one parabolic band with as many electrons and the same conductivity or Seebeck coefficient.", "The values without an axis are for grains of all orientations side by side.", "While one sign of carrier conducts, the coefficient depends on how the relaxation time changes with energy, and not on its length. The second set of values has scattering in proportion to the density of states, which in doped crystals missed measurements by more, nearly always falling short, and sometimes had the wrong sign.", "The highest power factor is sought among the dopings of 10¹⁷ to 10²¹ per cm³ that give the coefficient the carriers' own sign, and leave the Fermi level within 0.5 eV of the gap.", "Doping only moves the Fermi level in the static crystal's bands, which is crude at 10²¹ per cm³. Phonon drag and polarons are left out, and whether the crystal can be so doped or so heated isn't calculated.", "The remaining notes are on the crystal's structure and ground state.", "In our tests on compounds of Rh, Ir, Pd, Pt or Au with oxygen or a halogen, the gap in r²SCAN was typically 30 to 50% narrower than HSE06's, which may itself be too wide."], "caution": "Some of these results are doubtful; see the notes after them.", "values": {"net_doping_per_cm3": [1e+18, 1e+19, 1e+20, 1e+21], "seebeck_coefficient_microvolt_per_K": {"300 K": [-645, -447, -254, -98], "600 K": [-735, -537, -340, -152], "900 K": [-776, -578, -380, -185]}, "seebeck_coefficient_with_scattering_by_density_of_states_microvolt_per_K": {"300 K": [-582, -384, -194, -48], "600 K": [-673, -475, -279, -94], "900 K": [-724, -525, -328, -133]}, "seebeck_coefficient_by_axis_microvolt_per_K": {"a": {"300 K": [-645, -447, -254, -92], "600 K": [-730, -531, -334, -145], "900 K": [-769, -571, -373, -177]}, "c": {"300 K": [-645, -447, -255, -103], "600 K": [-740, -542, -345, -159], "900 K": [-783, -584, -386, -191]}}, "conductivity_over_relaxation_time_1e18_per_ohm_m_s": {"300 K": [0.013, 0.13, 1.3, 11], "600 K": [0.0095, 0.095, 0.94, 8.0], "900 K": [0.0066, 0.066, 0.65, 5.7]}, "conductivity_over_relaxation_time_by_axis_1e18_per_ohm_m_s": {"a": {"300 K": [0.0095, 0.095, 0.93, 7.8], "600 K": [0.0068, 0.068, 0.67, 5.6], "900 K": [0.0046, 0.046, 0.45, 3.9]}, "c": {"300 K": [0.02, 0.2, 1.9, 17], "600 K": [0.015, 0.15, 1.5, 13], "900 K": [0.011, 0.11, 1.0, 9.3]}}, "undoped_seebeck_coefficient_microvolt_per_K": {"900 K": -927}, "undoped_seebeck_coefficient_with_scattering_by_density_of_states_microvolt_per_K": {"900 K": -1027}, "undoped_seebeck_coefficient_by_axis_microvolt_per_K": {"a": {"900 K": -786}, "c": {"900 K": -1065}}, "undoped_conductivity_over_relaxation_time_1e18_per_ohm_m_s": {"900 K": 0.00016}, "undoped_conductivity_over_relaxation_time_by_axis_1e18_per_ohm_m_s": {"a": {"900 K": 0.00012}, "c": {"900 K": 0.00024}}, "undoped_carriers_of_each_sign_per_cm3": {"900 K": 2.2e+16}, "fermi_level_above_the_conduction_band_bottom_eV": {"300 K": [-0.13, -0.07, -0.01, 0.09], "600 K": [-0.33, -0.21, -0.09, 0.05], "900 K": [-0.55, -0.37, -0.19, 0.0]}, "conductivity_mass_in_electron_masses": {"300 K": [2.2, 2.2, 2.2, 2.6], "600 K": [3.0, 3.0, 3.0, 3.5], "900 K": [4.3, 4.3, 4.3, 5.0]}, "seebeck_mass_in_electron_masses": {"300 K": [3.2, 3.2, 3.3, 3.5], "600 K": [3.2, 3.2, 3.2, 3.1], "900 K": [3.0, 3.0, 3.0, 2.8]}, "highest_power_factor_over_relaxation_time_1e10_W_per_m_K2_s": {"300 K": 11, "600 K": 19, "900 K": 19}, "doping_at_that_power_factor_per_cm3": {"300 K": 5e+20, "600 K": 7e+20, "900 K": 9e+20}, "seebeck_coefficient_at_that_power_factor_microvolt_per_K": {"300 K": -138, "600 K": -179, "900 K": -194}, "gap_of_these_bands_eV": 1.84}, "structure": {"cell": {"a": 6.181, "c": 10.881}, "sites": [["Ba", "4a", 0, 0, 0.25], ["Pd", "4d", 0, 0.5, 0], ["F", "16l", 0.1611, 0.6611, 0.128]], "relaxed_in": "r²SCAN", "starting_structure": "a calculated one from the Materials Project"}, "ground_state": {"method": "r²SCAN", "program": "dft", "energy_above_hull_meV_per_atom": 0, "magnetic_order": "none"}, "notes_on_the_results": {"notes": ["The bands have a gap of 1.84 eV, against a gap of 1.89 eV without spin–orbit coupling.", "Within 0.3 eV of their bottom, the conduction bands have minima at the zone-boundary point k = (0.5, 0.5, 0) (2 valleys) and at a point near k = (0.42, 0, 0) (4 valleys, 0.27 eV higher). Here k is in the reciprocal axes of the conventional cell. Valleys with a barrier of under 15 meV between them count as one.", "The undoped values hang on the gap, and the coefficient above all on the assumption that electrons and holes have the same relaxation time. At 900 K they hold only for a perfect crystal, since a real one's defects can outnumber so few carriers. At 900 K the coefficient can be tens of μV/K off, since the sums count no state over 18 kT from the Fermi level. At 300 and 600 K the gap is too wide for the sums to give them."]}, "run_times": {"this_property": ["r²SCAN+SOC single point with band energies, 2 runs (12 atoms, 75 k-points): 11 s (bands at 27 k-points) and 22 s (bands at 76 k-points) on 16 vCPUs (AMD EPYC).", "BoltzTraP2, band interpolation and Boltzmann transport (12 atoms, 10 bands, 75 irreducible k-points): 5 s on 4 vCPUs (Intel Xeon).", "BoltzTraP2, band interpolation and search for valleys (12 atoms, 10 bands, 75 irreducible k-points): 2 s on 4 vCPUs (Intel Xeon).", "Together these used 9.3 vCPU-minutes."]}}